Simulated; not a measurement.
{"formula": "LaCu3Si", "space_group": "Cmcm", "property": "plasma frequency and Fermi velocity", "method": {"name": "r²SCAN", "program": "The DFT code and BoltzTraP2 26.3.1", "known_error": "In our tests on 28 metals, its plasma frequencies missed the measured ones by 13% in the median and were mostly too high, most of all in the magnets Fe and FeSn, at 1.7 and 2.6 times the measured."}, "notes": ["BoltzTraP2 interpolated the bands from 511 irreducible k-points. The sums over the Fermi surface are at 300 K, without spin–orbit coupling. The plasma frequency is Drude's, unscreened. All electrons are taken to have one mean free path λ, which isn't calculated. Correlations that make electrons heavier are left out."], "values": {"plasma_frequency_eV": 3.56, "rms_fermi_velocity_1e5_m_per_s": 4.41, "resistivity_times_mean_free_path_1e-16_ohm_m2": 18.3, "lowest_plasma_frequency_eV": 3.3, "highest_plasma_frequency_eV": 3.7, "resistivity_times_mean_free_path_along_best_axis_1e-16_ohm_m2": 16.9, "resistivity_times_mean_free_path_along_worst_axis_1e-16_ohm_m2": 21.4}, "structure": {"cell": {"a": 6.132, "b": 9.473, "c": 5.919}, "sites": [["La", "4c", 0, 0.234, 0.25], ["Cu", "4c", 0, 0.8918, 0.25], ["Cu", "8e", 0.2868, 0, 0], ["Si", "4c", 0, 0.6425, 0.25]], "relaxed_in": "r²SCAN", "starting_structure": "a calculated one from the Alexandria database"}, "ground_state": {"method": "r²SCAN", "program": "dft", "energy_above_hull_meV_per_atom": 55, "magnetic_order": "none"}, "notes_on_the_results": {"notes": ["The plasma frequency is 3.70 eV along b, 3.67 along c and 3.30 along a, with a root mean square of 3.56. On their own k-mesh, these sums have 0.43 states per eV and atom at the Fermi level.", "The resistivity times λ is 16.9 × 10⁻¹⁶ Ω m² along b, 17.3 along c and 21.4 along a, with a harmonic mean of 18.3."]}, "run_times": {"this_property": ["r²SCAN single point with band energies, 5 runs (10 atoms, 300 k-points): from 11 s (bands at 84 k-points) to 44 s (bands at 320 k-points) on 16 vCPUs (Intel Xeon), summing to 2.5 min.", "BoltzTraP2, band interpolation and Boltzmann transport, 3 runs (10 atoms, 6 bands): from 5 s (84 irreducible k-points) to 7 s (511 irreducible k-points) on 4 vCPUs (AMD EPYC), summing to 17 s.", "Together these used 41 vCPU-minutes."]}}